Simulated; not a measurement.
{"formula": "BaAg2Ta2O7", "space_group": "I4/mmm", "property": "refractive index and optical absorption", "method": {"name": "r²SCAN by independent particles, moved to HSE06's gap, without excitons, local fields, phonons or spin–orbit coupling", "program": "dft", "known_error": "In our tests on 54 crystals with direct gaps over 1.2 eV, it missed the refractive index measured below the gap by 3% on average, while Abbe numbers were about a quarter too high, and absorption near the edge was often only half the measured."}, "notes": ["The onsets share the error of HSE06's gap. In our tests on 25 oxides of early transition metals to which it gave 2 to 4 eV, HSE06 missed the measured gap, mostly an edge of absorption, by 0.4 eV on average, and was usually too wide.", "The remaining notes are on the crystal's structure and ground state.", "r²SCAN puts Cu's and Ag's filled d levels too high, so such a compound's gap is typically 0.8 to 1.5 eV too narrow, and can close."], "caution": "Some of these results are doubtful; see the notes after them.", "values": {"refractive_index_at_long_wavelengths": 2.16, "electronic_permittivity": 4.67, "refractive_index_at_589_nm": 2.24, "refractive_index_at_589_nm_by_polarisation": {"across c": 2.2, "along c": 2.31}, "birefringence_at_long_wavelengths": 0.08, "birefringence_at_589_nm": 0.107, "abbe_number": 18, "onset_of_direct_absorption_at_1_per_μm_eV": 3.1, "onset_above_band_gap_eV": 0.34, "onset_of_direct_absorption_at_10_per_μm_eV": 4.98, "direct_absorption_at_589_nm_per_μm": 0, "efficiency_of_an_ideal_solar_cell_0.5_μm_thick_by_direct_absorption_percent": 3.5}, "structure": {"cell": {"a": 3.998, "c": 21.282}, "sites": [["Ag", "4d", 0, 0.5, 0.25], ["Ba", "2a", 0, 0, 0], ["Ta", "4e", 0, 0, 0.3997], ["O", "2b", 0, 0, 0.5], ["O", "4e", 0, 0, 0.3109], ["O", "8g", 0, 0.5, 0.0928]], "relaxed_in": "r²SCAN", "starting_structure": "a calculated one from the Alexandria database"}, "ground_state": {"method": "r²SCAN", "program": "dft", "energy_above_hull_meV_per_atom": 71, "magnetic_order": "none"}, "notes_on_the_results": {"notes": ["Every transition is moved up by 1.19 eV, which makes the least direct gap 2.98 eV, as in HSE06. The band gap in HSE06 is 2.76 eV, and without phonons nothing is absorbed between the two.", "The transition across r²SCAN's least direct gap, at Γ, is weak: its Kane energy 2|p|²/m is 0.26 eV, as a mean over polarisations (0.39 across c and 0.00 along c). That is summed over the 2 transitions within about 0.03 eV of the lowest. The first transition at that point whose mean Kane energy is 1 eV or more lies 0.20 eV higher.", "Some polarisation reaches 1 per μm at 3.05 eV, and at 3.14 eV all of them do, a spread of 0.09 eV. By axis, it is first reached at 3.05 eV across c and 3.14 eV along c.", "Up to 10 eV, the mean ε₂, smoothed by 0.1 eV, has peaks of 1.1 at 3.4 eV, 5.3 at 5.4 eV and 6.1 at 6.7 eV.", "Sunlight (AM1.5G) offers 3.5 mA/cm² above the band gap of 2.76 eV, of which a film 500 nm thick on a mirror, with no reflection at its front, absorbs 1.5 by direct transitions. With only the radiative loss of a perfect absorber with that gap, a film's efficiency would be 3.5%.", "Spin–orbit coupling, which is left out, narrows the least direct gap by 0.08 eV, and may move the onsets by as much."]}, "run_times": {"this_property": ["HSE06 single point with band energies (12 atoms, 64 k-points, bands at 3 k-points): 15 s on 16 vCPUs (AMD EPYC).", "r²SCAN single point with independent-particle optics (12 atoms, 100 k-points, 50-point k-mesh for the optics, 110 bands, k·p interpolation between the k-points): 40 s on 4 vCPUs (AMD EPYC).", "r²SCAN single point with independent-particle optics (12 atoms, 100 k-points, 1 k-point for the optics, 33 empty bands): 10 s on 4 vCPUs (AMD EPYC).", "Together these used 7.3 vCPU-minutes."]}}